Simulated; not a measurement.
{"property": "XPS core-level shifts at a defect", "host": "silicon", "formula": "Si", "space_group": "Fd-3m", "defect": "As on a site of Si next to In on a site of Si", "symbol": "As_Si–In_Si(0)", "charge": 0, "series": ["Core-level shifts of As in silicon", "Core-level shifts of In in silicon", "Core-level shifts of the host's atoms around a guest on a site of Si next to In on a site of Si in silicon"], "method": "Every value is calculated by DFT, and not measured, in the plane-wave PAW program VASP 6.6.1. The cell has 216 sites, on a lattice from r²SCAN in our DFT code, with one mean-value k-point, a cutoff of 320 eV and the PAW files As_GW, In_d and Si_GW. The start is the lowest state of this charge in an earlier search of many sites, shapes and spins, in r²SCAN and HSE06. Its relaxation is in the meta-GGA r²SCAN, as a closed shell. That state's bonds, charges and core levels are used to choose at most three atoms, within 5.5 Å of the defect. On that structure, r²SCAN, the screened hybrid HSE06 and the GGA PBEsol give each one's binding energy as the difference of two total energies (ΔSCF), without and with a whole core hole. Its electron leaves the cell, the valence electrons relax, and the atoms and the other core electrons are held. The hole has no spin, and there is no spin–orbit coupling. Such an energy holds a constant of the PAW file, so only its shift is given, from a reference in the same supercell. Our own code aligns each cell with the perfect one by its far atoms' core levels, and takes out the potential of a charged defect's images, as Kumagai and Oba's point charges (Phys. Rev. B 89, 195205) in the crystal's calculated static permittivity. The warm-ups start from neutral atoms' density, which in a charged cell draws a harmless warning from VASP's mixer (BRMIX).", "definitions": "A positive shift is to a higher binding energy. It's that between two peaks of one sample, with one Fermi level, in the limit of few defects. A defect that moves the Fermi level also moves all the peaks together, which isn't counted. A charged defect's own potential is counted, with no screening by free carriers or by a nearby defect of the other sign. The initial-state part is from the Kohn–Sham core level in the ground state, and the screening part is the rest, which is negative where the electrons screen the hole better than at the reference. The final state is the one that an SCF with a closed shell reached, and there are no satellites, widths or intensities. Few atoms lie beside a dilute defect, so a shift doesn't show that its peak could be seen. A small v is a vacancy.", "lab_check": "This method missed its lab check, whose mark was a mean miss of 25%. On 36 shifts of a host's atom with one or two known bonds changed, r²SCAN's mean miss was 0.63 eV, or 56% of the measured shifts' mean size (59% in HSE06 and 52% in PBEsol). Of the 34 that were measured at 0.3 eV or more, it gave 33 the right sign and 1 almost no shift, but it gave the smaller shift of Si–H in silicon the wrong sign. All are lines of O, C, Si, Ge or As, so no metal's line was checked, and none was measured at a lone defect in a bulk crystal. They are of the same bond at a surface, at an interface or in a film, where its strain, screening and charge differ. Our shift was too large in 13 of the 14 where our defect was charged (mostly O–H), and too small in 15 of the 22 where it was neutral. On 6 shifts between two forms of a guest, mostly in heavily doped or implanted samples, r²SCAN's mean miss was 2.55 eV (89%), with every sign right. Most of that miss is from two shifts in SiO₂ between forms of opposite charge, which it made about 2.5 times too large.", "known_error": "In our tests in r²SCAN, a cell about twice as large moved 35 shifts at 16 charged defects by a mean 0.02 eV (1.5% of their mean size) and at most 0.08, and 12 shifts at 6 neutral ones by a mean 0.04 eV (6%) and at most 0.15, at a deep defect in silicon. A cutoff of 600 eV with harder PAW files for the light elements moved 20 shifts by a mean 0.01 eV (0.7%). Like atoms' core levels in the perfect cells differ by up to 0.04 eV, and mostly by under 0.01, so a shift of under 0.1 eV means little. Searching 61 defects again, with three times the random moves, found a lower state at 7 of their 183 stable charges (4%).", "notes": ["With one k-point, atoms that should be alike beside a deep defect in silicon can differ in their places and shifts, and the most shifted of them is the one given. ", "This PAW file for As freezes the shallow 3d shell that holds the hole, which can put its shifts off, above all beside O or F. ", "In our tests on a few gas molecules, the frozen core of this PAW file for Si made Si 2p shifts about 10% larger than all-electron ΔSCF's in PySCF with bonds to F or Cl, and about 20% with bonds to O."], "lines": [{"line": "As 3d", "atom": "As1", "which": "the defect's own As", "neighbours_in_r²SCAN": "3 Si at 2.39 Å and 1 In at 2.62 Å", "against": "the line of As_Si(+1) in the same crystal", "shift_eV": {"r²SCAN": -0.78, "HSE06": -0.79, "PBEsol": -0.71}, "agreement_between_methods": "The three methods agree on the sign. They span 0.08 eV, or 11% of their mean size.", "parts_in_r²SCAN_eV": {"initial_state": -0.8, "screening": 0.02}, "alignment_and_images_included_in_r²SCAN_eV": -0.19, "reference_sites_in_r²SCAN": [{"neighbours": "4 Si at 2.42 Å"}]}, {"line": "In 3d", "atom": "In2", "which": "the defect's own In", "neighbours_in_r²SCAN": "3 Si at 2.51 Å and 1 As at 2.62 Å", "against": "the line of In_Si(-1) in the same crystal", "shift_eV": {"r²SCAN": 0.66, "HSE06": 0.67, "PBEsol": 0.6}, "agreement_between_methods": "The three methods agree on the sign. They span 0.07 eV, or 11% of their mean size.", "parts_in_r²SCAN_eV": {"initial_state": 0.58, "screening": 0.08}, "alignment_and_images_included_in_r²SCAN_eV": 0.22, "reference_sites_in_r²SCAN": [{"neighbours": "4 Si at 2.52 Å"}]}, {"line": "Si 2p", "atom": "Si4", "which": "the Si whose bonds the defect changes most, or one of several such, which is on or near a site of its own, 2.4 Å from the nearest part of the defect", "neighbours_in_r²SCAN": "3 Si at 2.34 to 2.37 Å and 1 As at 2.39 Å", "against": "the line of Si in the perfect crystal", "shift_eV": {"r²SCAN": 0.45, "HSE06": 0.47, "PBEsol": 0.4}, "agreement_between_methods": "The three methods agree on the sign. They span 0.07 eV, or 16% of their mean size.", "parts_in_r²SCAN_eV": {"initial_state": 0.48, "screening": -0.03}, "alignment_and_images_included_in_r²SCAN_eV": 0.03, "reference_sites_in_r²SCAN": [{"neighbours": "4 Si at 2.36 Å"}]}], "structure_in_r²SCAN": {"shape": "One As lies on a 4-fold site of Si, with 3 Si at 2.39 Å and 1 In at 2.62 Å. One In lies on a 4-fold site of Si, with 3 Si at 2.51 Å and 1 As at 2.62 Å. Those two atoms are 2.62 Å apart.", "largest_force_eV_per_Å": 0.02, "triplet_above_the_closed_shell_at_this_structure_and_k_point_eV": 1.04, "nearest_and_most_shifted_atoms": {"columns": "atom, x, y and z (Å from the defect's middle), and initial-state shift (eV; As 3d, In 3d and Si 2p) from its own site in the perfect crystal, or for one of the defect's own atoms from its reference", "rows": ["As1 -0.757 0.755 0.757 -0.80", "In2 0.757 -0.755 -0.757 +0.58", "Si3 0.695 2.096 2.095 +0.48", "Si4 -2.095 2.096 -0.695 +0.48", "Si5 -2.097 -0.697 2.097 +0.47", "Si6 2.149 -2.148 0.796 -0.46", "Si7 -0.796 -2.148 -2.149 -0.46", "Si8 2.150 0.799 -2.150 -0.44", "Si9 -0.690 3.431 3.431 +0.06", "Si10 -3.431 3.431 0.690 +0.06", "Si11 -3.432 0.689 3.432 +0.05", "Si12 3.435 -0.668 -3.436 -0.08", "Si13 3.436 -3.437 -0.666 -0.09", "Si14 0.666 -3.437 -3.437 -0.09", "Si15 -3.400 -2.049 0.660 +0.09", "Si16 -0.660 -2.049 3.400 +0.09", "Si17 -3.400 0.661 -2.048 +0.09", "Si18 2.048 0.661 3.400 +0.09"]}, "references": {"As_Si(+1)": "One As lies on a 4-fold site of Si, with 4 Si at 2.42 Å.", "In_Si(-1)": "One In lies on a 4-fold site of Si, with 4 Si at 2.52 Å."}, "primitive_cell_Å": ["0.0000 2.7221 -2.7221", "-2.7221 -2.7221 0.0000", "0.0000 2.7221 2.7221"], "supercell_matrix": [[-3, -6, -3], [-3, 0, 3], [-3, 0, -3]], "nearest_image_Å": 16.3}, "run_times": ["r²SCAN relaxation in VASP, with core levels and a triplet's single point, 2 runs (216 atoms): 747 to 1,654 s each on 16 vCPUs (AMD EPYC, Intel Xeon).", "r²SCAN relaxation of the perfect cell in VASP, with core levels and Bader charges (216 atoms): 466 s on 16 vCPUs (AMD EPYC).", "r²SCAN relaxation in VASP, with core levels, a triplet's single point and Bader charges (216 atoms): 805 s on 16 vCPUs (AMD EPYC).", "r²SCAN single point in VASP, and its Bader charges in critic2 (216 atoms): 447 s on 16 vCPUs (Intel Xeon).", "r²SCAN single points without a core hole and with each, in VASP, from a semilocal warm-up, 4 runs (216 atoms): 488 to 2,796 s each on 16 vCPUs (AMD EPYC, Intel Xeon).", "HSE06 single point without a core hole, in VASP, from a semilocal warm-up, 4 runs (216 atoms): 1,251 to 1,365 s each on 16 vCPUs (AMD EPYC, Intel Xeon).", "HSE06 single point with a core hole, in VASP, from a semilocal warm-up, 6 runs (216 atoms): 809 to 1,725 s each on 16 vCPUs (AMD EPYC).", "PBEsol single points without a core hole and with each, in VASP, from a semilocal warm-up, 4 runs (216 atoms): 297 to 1,371 s each on 16 vCPUs (AMD EPYC).", "PBEsol single point without a core hole, in VASP, from a semilocal warm-up (216 atoms): 156 s on 16 vCPUs (AMD EPYC)."]}